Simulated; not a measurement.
{"formula": "PbCeCu2Cl8", "space_group": "P-1", "property": "magnetic ground state among collinear orders", "method": {"name": "r²SCAN+rVV10", "program": "dft", "known_error": "On compounds of Ce, Yb and the actinides in our tests, it told rightly whether a magnet has a net moment or is an antiferromagnet in 29 of 41, and gave moments to 30 of 43 that have no magnetic order. Its competing phases and elements may have used any of our builds. Put on one zero, their energies agreed within 0.13 meV per atom in nine of ten, but about one magnetic run in fifty ended in another state."}, "notes": ["The moments are spins alone, and a site's is that within a sphere whose radius is about 0.4 of its atom's shortest bond.", "A label such as Cl4 counts that element's sites, in the structure's order.", "The values with spin–orbit coupling rest on a further run, with no atom moved and the spins started along c. All the others leave it out. A small change in Ce's spin doesn't show that the coupling matters little.", "The polarisation is averaged over about 0.1 eV.", "r²SCAN leaves the 4f electron of trivalent Ce at the Fermi level, which can make an insulator a metal. A partly filled 4f shell has several states in r²SCAN, and a calculation can end in one that is up to 0.1 eV per atom above the lowest. r²SCAN binds monovalent Cu in halides too weakly against divalent Cu and the metal, by 0.3 to 0.5 eV for each Cu atom in our tests against measurement. So it makes the real CuCl, CuBr and CuI unstable, and halides with less Cu too stable.", "Without a U, r²SCAN+rVV10 can turn an insulating oxide or halide with moments into a metal.", "r²SCAN+rVV10 can give a metal moments that are too large, or that the real one lacks, and can choose the wrong order.", "The moment on Ce is the spin alone, without the orbital moment, which opposes the spin and is usually larger."], "caution": "Some of these results are doubtful; see the notes after them.", "values": {"magnetic_order": "ferrimagnetic", "kind_of_order_is_decided_in_this_method": true, "net_moment_μB_per_formula_unit": 0.0, "site_moments_μB": {"Ce": 0.71, "Cu": -0.25, "Cl4": -0.05}, "spin_polarisation_at_fermi_level_percent": 100, "whole_band_gap_of_the_insulating_spin_eV": 1.95, "with_spin_orbit": {"sizes_of_spin_moments_μB": {"Ce": 0.68, "Cu": 0.25}}, "without_it_on_the_same_k_points": {"sizes_of_spin_moments_μB": {"Ce": 0.71, "Cu": 0.25}}, "list_of_orders": [{"order": "the ground state's order (spins opposed in none of the Cu–Cu pairs at 3.07 Å, none at 5.89 Å, none at 6.03 Å, none at 6.19 Å and all of the Ce–Cu pairs at 4.03 Å)", "energy_meV_per_magnetic_atom": 0}, {"order": "spins opposed in none of the Cu–Cu pairs at 3.07 Å, all at 5.89 Å, all at 6.03 Å, all at 6.19 Å and none of the Ce–Cu pairs at 4.03 Å", "energy_meV_per_magnetic_atom": 4.4}, {"order": "spins opposed in none of the Cu–Cu pairs at 3.07 Å, all at 5.89 Å, all at 6.03 Å, all at 6.19 Å and all of the Ce–Cu pairs at 4.03 Å", "energy_meV_per_magnetic_atom": 4.8}, {"order": "spins opposed in all of the Cu–Cu pairs at 3.07 Å, none at 5.89 Å, all at 6.03 Å, none at 6.19 Å and all of the Ce–Cu pairs at 4.03 Å", "energy_meV_per_magnetic_atom": 53}]}, "structure": {"cell": {"a": 6.129, "b": 6.526, "c": 8.629, "alpha": 109.61, "beta": 90.9, "gamma": 101.8}, "sites": [["Pb", "1a", 0, 0, 0], ["Ce", "1b", 0, 0, 0.5], ["Cu", "2i", 0.4657, 0.6508, 0.1731], ["Cl", "2i", 0.1003, 0.7576, 0.6776], ["Cl", "2i", 0.097, 0.7306, 0.1946], ["Cl", "2i", 0.4159, 0.2638, 0.5636], ["Cl", "2i", 0.4519, 0.2694, 0.0567]], "relaxed_in": "r²SCAN+rVV10", "starting_structure": "a calculated one from the Alexandria database"}, "ground_state": {"method": "r²SCAN+rVV10", "program": "dft", "energy_above_hull_meV_per_atom": 79}, "notes_on_the_results": {"notes": ["By their coarse meshes of k-points, the list's energies can be several meV off.", "This is the lowest state found from 25 collinear starts. The list's distances and energies, per Ce, are from rougher runs with fewer k-points, on the structure relaxed from parallel spins. Some spins of a parallel start turned over by themselves, so there is no relaxed parallel state to compare with. The list leaves out further states, from +4.9 up.", "The ground state's Fermi level lies about 0.2 eV below a gap of about 0.7 eV, with 1 hole between them for every 12 atoms. It is a half-metal, with its gap in the spin of the negative moments."]}}